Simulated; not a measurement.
{"material": "amorphous C₇₃Si₁₆N₁₁ at 3.245 g/cm³", "family": "covalent amorphous films", "design": {"base": "C", "second": "N", "second_percent": 11, "third": "Si", "third_percent": 16, "fourth": null, "fourth_percent": 0, "packing": 103}, "nominal_atomic_percent": {"C": 73.0, "N": 11.0, "Si": 16.0}, "method": "One cell of this glass, which learned potentials quenched from the melt and DFT then relaxed. One cell's values scatter about the glass's. Springs hindered gas molecules from forming while it was hot, and where there is Si they also hinder any O from bonding to C or H. The density is an input. So fast a quench leaves far more dangling bonds than a real film has, and the composition may really crystallise or unmix. VASP then calculated the cells in r²SCAN+rVV10 at one k-point, without spin. A cell counts as relaxed if no force is over 0.15 eV/Å. A learned potential proposes how the ions follow a strain or a field, and directions in which it slides are pinned. That can leave one cell's modulus a fifth too high. The moduli are Voigt's averages, an upper bound. Neighbours are counted within 0.4 Å of the sum of their covalent radii but not across four-membered rings, and their means are over the atoms other than hydrogen. The mean bond length averages each kind of bond's median, and leaves out bonds to hydrogen. The formation energy is from the elements' crystals and molecules, whose runs had their own cutoff and k-meshes, with no correction. The electrons' responses are plain r²SCAN's. The spectrum is of independent electrons on a finer mesh, with the empty bands raised by HSE06's shift. The index is at 633 nm, from ε∞ in a finite field, with that spectrum's dispersion. A defect's absorption can pull a cell's index below √ε∞.", "check_against_measurements": {"summary": "Against measurements on deposited films, at their measured densities, this method's mean error, and its root-mean-square error in a change, were: Young's modulus 15% high and 31% (9 cases, and 4 with no value); index 31% high and 76% (10 cases, and 7 with no value); dielectric constant κ 4% low and 23% (13 cases, and 1 with no value). Over amorphous materials of all sorts, they were 1% high and 2% for 50 bond lengths, and 1% high and 13% for 53 coordination numbers. The index did no better than predicting no change. No formation energy or thermal conductivity was compared.", "properties": {"Young's modulus": {"bar": "missed, with an error in a change of 31%, against a bar of 22% and 143% for predicting no change", "least_change_taken_as_resolved": "37%"}, "dielectric constant κ": {"bar": "missed, with an error in a change of 23%, against a bar of 15% and 40% for predicting no change", "least_change_taken_as_resolved": "27%"}, "mean bond length": {"bar": "missed, with an error in a change of 2.7% among films, against a bar of 2% and 22% for predicting no change", "least_change_taken_as_resolved": "4%"}, "mean coordination number": {"bar": "missed, with an error in a change of 13% (15% among films), against a bar of 10% and 69% for predicting no change", "least_change_taken_as_resolved": "17%"}}, "failed": {"refractive index": "an error in a change of 76%, against a bar of 3.5% and 18% for predicting no change"}}, "caution": "Some of these results are doubtful; see the notes after them.", "atoms_in_the_cell": {"C": 71, "N": 10, "Si": 16}, "density_g_per_cm3": 3.245, "youngs_modulus_gpa": 493.533, "mean_coordination": 3.711, "mean_bond_length_angstrom": 1.634, "formation_energy_ev_per_atom": 0.394, "pressure_gpa": 16.304, "bulk_modulus_gpa": 297.771, "shear_modulus_gpa": 201.646, "electronic_dielectric_constant": 9.381, "hse06_gap_between_levels_at_gamma_ev": 1.402, "failures": [], "structure_from_the_learned_potential": {"cubic_cell_side_angstrom": 9.037, "positions_angstrom": {"C": [[0.797, 1.826, 1.689], [5.858, 5.139, 8.614], [5.372, 5.917, 5.207], [2.192, 2.433, 1.754], [8.789, 5.03, 5.524], [3.181, 6.393, 6.566], [5.348, 2.293, 8.358], [5.434, 5.468, 3.653], [0.728, 1.404, 0.201], [3.738, 4.106, 2.399], [8.465, 4.46, 6.92], [3.886, 6.0, 5.372], [4.411, 0.057, 6.248], [6.418, 6.237, 8.08], [2.786, 1.002, 4.31], [4.224, 2.916, 0.308], [2.712, 3.296, 5.392], [8.716, 5.499, 7.982], [6.734, 0.251, 5.486], [6.38, 0.813, 1.075], [2.413, 3.606, 2.397], [1.078, 6.686, 3.284], [8.915, 2.669, 5.73], [8.719, 2.865, 1.961], [9.031, 0.897, 3.964], [0.652, 1.628, 5.071], [1.347, 8.213, 5.125], [6.93, 3.724, 4.285], [6.024, 7.096, 5.932], [0.028, 2.472, 8.443], [7.809, 6.721, 7.786], [4.095, 6.404, 7.74], [5.465, 7.042, 7.397], [3.605, 4.02, 8.453], [1.85, 5.766, 6.72], [6.329, 2.324, 4.066], [7.951, 8.72, 6.073], [0.364, 6.007, 2.377], [1.699, 6.022, 0.143], [4.437, 5.102, 8.305], [6.524, 4.575, 3.09], [1.472, 3.975, 3.375], [0.761, 6.803, 4.712], [4.654, 0.235, 3.153], [0.155, 0.112, 5.19], [6.807, 1.585, 5.24], [8.445, 3.426, 0.447], [0.166, 3.643, 3.264], [7.166, 3.642, 6.922], [2.076, 4.542, 4.606], [8.443, 3.795, 4.584], [2.072, 1.96, 4.939], [4.826, 2.345, 4.273], [4.31, 3.11, 5.422], [4.722, 3.612, 1.541], [5.538, 8.422, 5.308], [5.243, 8.297, 3.848], [6.032, 3.677, 1.925], [0.433, 3.282, 7.105], [1.147, 5.804, 7.894], [0.74, 5.627, 1.049], [6.314, 1.062, 8.595], [3.292, 1.9, 0.985], [0.231, 0.696, 2.632], [4.08, 1.312, 3.866], [8.592, 4.962, 0.41], [3.257, 5.34, 4.37], [7.646, 7.207, 6.212], [4.132, 4.92, 3.415], [7.588, 2.276, 6.265], [1.2, 5.44, 5.438]], "N": [[2.049, 8.467, 1.227], [8.139, 7.861, 8.697], [2.753, 1.775, 7.397], [4.133, 8.745, 0.038], [2.311, 8.729, 4.089], [8.759, 8.729, 1.912], [6.624, 6.906, 1.733], [1.868, 8.377, 7.952], [8.356, 6.438, 5.171], [3.766, 6.937, 1.897]], "Si": [[6.668, 3.548, 8.693], [7.335, 8.291, 1.183], [5.234, 6.937, 2.668], [6.984, 2.134, 2.264], [4.336, 1.838, 6.78], [4.564, 0.615, 1.408], [2.277, 3.448, 7.24], [7.668, 5.583, 1.998], [2.504, 0.788, 8.782], [2.642, 8.238, 6.461], [7.891, 1.011, 7.583], [0.618, 8.55, 0.261], [5.849, 4.215, 5.764], [2.431, 7.719, 2.683], [3.083, 7.272, 0.261], [5.257, 8.759, 7.85]]}}, "structure_relaxed_by_dft": {"cubic_cell_side_angstrom": 9.037, "positions_angstrom": {"C": [[0.743, 1.838, 1.701], [5.876, 5.134, 8.602], [5.376, 5.906, 5.202], [2.153, 2.438, 1.751], [8.795, 5.018, 5.527], [3.191, 6.399, 6.556], [5.354, 2.282, 8.378], [5.449, 5.452, 3.659], [0.637, 1.486, 0.157], [3.738, 4.096, 2.38], [8.459, 4.47, 6.931], [3.899, 5.98, 5.366], [4.401, 0.05, 6.236], [6.422, 6.243, 8.074], [2.769, 1.022, 4.266], [4.219, 2.883, 0.316], [2.691, 3.297, 5.371], [8.712, 5.519, 7.981], [6.73, 0.239, 5.495], [6.32, 0.786, 1.115], [2.387, 3.626, 2.351], [1.099, 6.696, 3.285], [8.921, 2.632, 5.776], [8.711, 2.901, 1.984], [9.011, 0.87, 3.935], [0.629, 1.58, 5.086], [1.351, 8.203, 5.096], [6.941, 3.72, 4.319], [6.013, 7.084, 5.926], [0.216, 2.708, 8.558], [7.796, 6.723, 7.754], [4.102, 6.404, 7.747], [5.464, 7.029, 7.383], [3.608, 4.012, 8.477], [1.861, 5.748, 6.71], [6.333, 2.319, 4.135], [7.958, 8.667, 6.028], [0.374, 6.042, 2.376], [1.7, 6.076, 0.122], [4.452, 5.083, 8.296], [6.538, 4.545, 3.097], [1.458, 3.989, 3.363], [0.768, 6.803, 4.705], [4.647, 0.23, 3.165], [0.152, 0.087, 5.172], [6.811, 1.575, 5.314], [8.579, 3.541, 0.525], [0.163, 3.64, 3.308], [7.167, 3.614, 6.96], [2.072, 4.538, 4.594], [8.456, 3.78, 4.628], [2.053, 1.944, 4.934], [4.832, 2.336, 4.29], [4.29, 3.127, 5.415], [4.728, 3.569, 1.552], [5.527, 8.427, 5.31], [5.243, 8.303, 3.856], [6.062, 3.646, 1.891], [0.414, 3.302, 7.153], [1.152, 5.814, 7.878], [0.734, 5.733, 1.036], [6.315, 1.061, 8.645], [3.249, 1.887, 0.983], [0.229, 0.709, 2.598], [4.091, 1.331, 3.846], [8.582, 5.043, 0.423], [3.266, 5.325, 4.365], [7.632, 7.178, 6.168], [4.142, 4.893, 3.408], [7.64, 2.234, 6.353], [1.198, 5.435, 5.426]], "N": [[2.067, 8.444, 1.179], [8.095, 7.926, 8.633], [2.758, 1.803, 7.393], [4.095, 8.765, 9.027], [2.304, 8.74, 4.052], [8.78, 8.736, 1.824], [6.644, 6.91, 1.747], [1.804, 8.433, 7.893], [8.348, 6.412, 5.142], [3.797, 6.927, 1.875]], "Si": [[6.673, 3.538, 8.748], [7.315, 8.307, 1.193], [5.256, 6.941, 2.688], [6.981, 2.104, 2.31], [4.342, 1.846, 6.763], [4.494, 0.594, 1.421], [2.297, 3.474, 7.245], [7.678, 5.588, 2.055], [2.521, 0.792, 8.739], [2.64, 8.238, 6.431], [7.836, 0.765, 7.606], [0.632, 8.525, 0.226], [5.847, 4.194, 5.776], [2.455, 7.718, 2.673], [3.147, 7.251, 0.254], [5.252, 8.759, 7.831]]}}, "notes_on_the_results": {"known_limit": "A later test found that the cells of amorphous C₇₃Si₁₆N₁₁ at 3.245 g/cm³ (a packing of 103) have partly unmixed. On average, C is 93% of the atoms in a cell's richer half and 50% in the other, where a random mix would give about 80% and 66%. The means over the cells may therefore depend on their size, and needn't be a uniform film's. "}, "run_times": ["melt and quenches on learned NEPs in LAMMPS, and an anneal on PET-MAD-S 1.6, 6 runs (97 to 102 atoms): 3,452 to 7,066 s each on 4 vCPUs (AMD EPYC, Intel Xeon).", "r²SCAN+rVV10 relaxation in VASP, 5 runs (97 to 102 atoms): 340 to 660 s each on 16 vCPUs (AMD EPYC).", "r²SCAN response to a field in VASP (97 atoms): 588 s on 16 vCPUs (AMD EPYC).", "r²SCAN+rVV10 force constants in VASP (97 atoms): 443 s on 16 vCPUs (AMD EPYC).", "r²SCAN+rVV10 elastic constants in VASP, 5 runs (97 to 102 atoms): 349 to 713 s each on 16 vCPUs (AMD EPYC, Intel Xeon).", "HSE06 levels in VASP, 3 runs (97 to 102 atoms): 55 to 61 s each on 16 vCPUs (AMD EPYC).", "r²SCAN optical spectrum in VASP, 3 runs (97 to 102 atoms): 165 to 375 s each on 16 vCPUs (AMD EPYC, Intel Xeon).", "r²SCAN response to a field in VASP, with no result, 2 runs: 30 to 3,267 s each on 16 vCPUs (AMD EPYC)."]}